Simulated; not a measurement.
{"material": "amorphous Al₀.₆Sm₀.₄O₁.₅ on GaN", "family": "amorphous insulators on GaN and silicon carbide", "design": {"channel": "GaN", "host": "Al", "guest": "Sm", "share": 0.4, "nitrogen": 0}, "what": "one cell of amorphous Al₀.₆Sm₀.₄O₁.₅", "formula": "Al26Sm18O66", "method": "Quenched from the melt with the learned potential PET-MAD, which also gave the vibrations, and relaxed with its cell in r²SCAN (our DFT code). The gap with vibrations is from one snapshot, so its difference from the gap at rest is noisy. A gap is at Γ. It passes over one filled level for every 20 anions, and up to as many empty ones that are spread over fewer than ten atoms. The optical permittivity is from r²SCAN in VASP.", "check_against_measurements": {"summary": "Barriers for holes were compared with 18 photoemission values from three groups, mostly of simple oxides on GaN. A change of insulator within one group's values was 0.63 eV off, against 1.03 eV for predicting no change, but among the metal oxides alone it was hardly better than predicting no change. Barriers for electrons failed the same check (1.6 eV off, no better than no change), and oxynitrides, the interface's own dipole and the other properties are unchecked.", "properties": {"barrier for holes": {"bar": "missed, with an error in a change of 0.63 eV, where 0.5 was allowed and predicting no change gives 1.03", "least_change_taken_as_resolved": "0.65 eV"}}, "failed": {"barrier for electrons": "an error in a change of 1.63 eV, against a bar of 0.50 and 1.60 for predicting no change"}}, "known_limit": "Against 12 measured cases on GaN and SiC, ten of this method's conduction edges were within about 0.8 eV, as often high as low. MgO's was about 3 eV too low, and that of an oxide of Al and Ti 1.5 eV too high. So a change in the barrier for electrons between insulators was no better than predicting none. Where our DFT code holds a lanthanide's 4f shell in the core, it uses pslibrary's PAW files with an added f projector. That projector was set by agreement with VASP, so a repeat in VASP isn't wholly independent.", "caveats": ["The learned potential treated Sm as Y. DFT has Sm with its 4f shell in the core, so the edges leave out any 4f levels.", "By our own rule, a cell is partly crystallised if its cations' strongest Bragg peak is over half a perfect crystal's. Glassy ones have 0.15 to 0.4 of it, and some lie between.", "The hybrid's gaps of these glasses can miss those of real films by about 2 eV either way. Silica's is 9.9 eV against a measured 8.9 (Afanas'ev and Stesmans, 2000), and MgO's barriers on GaN are 2.3 eV for holes and 0.1 for electrons, against a measured 1.2 and 2.8 (Supardan and colleagues, 2019)."], "quench_ps": 14.1, "partly_crystallised": false, "density_g_cm3": 4.917, "optical_permittivity_zz": 3.198, "gap_ev": {"r2scan": 4.282, "hse06": 5.315, "dielectric_dependent_pbe0": 6.633, "dielectric_dependent_pbe0_with_vibrations": 6.253}, "cations": {"Al": {"anions_around": 4.231, "median_bond_angstrom": 1.789}, "Sm": {"anions_around": 6.556, "median_bond_angstrom": 2.379}}, "largest_force_left_ev_angstrom": 0.039, "structure_from_learned_potential": {"lattice_angstrom": [[11.331, 0.0, 0.0], [0.0, 11.331, 0.0], [0.0, 0.0, 11.331]], "sites_fractional": [["Sm", 0.4615, 0.6484, 0.6243], ["O", 0.9335, 0.9712, 0.9393], ["O", 0.1775, 0.9631, 0.1527], ["Al", 0.6497, 0.7959, 0.3147], ["Al", 0.9247, 0.5222, 0.6987], ["Sm", 0.808, 0.8793, 0.0769], ["O", 0.0776, 0.0455, 0.3579], ["Al", 0.2303, 0.7174, 0.9964], ["Al", 0.5019, 0.0242, 0.3515], ["O", 0.9737, 0.637, 0.2792], ["Al", 0.3027, 0.8798, 0.1834], ["O", 0.8874, 0.6974, 0.0443], ["Sm", 0.9472, 0.767, 0.86], ["Al", 0.5485, 0.2934, 0.4997], ["Al", 0.3435, 0.4242, 0.1073], ["Al", 0.1313, 0.1076, 0.6799], ["O", 0.9853, 0.8459, 0.2132], ["Sm", 0.1328, 0.6069, 0.5632], ["Al", 0.161, 0.4106, 0.3392], ["O", 0.6944, 0.0194, 0.6248], ["O", 0.2735, 0.7357, 0.579], ["O", 0.0357, 0.8044, 0.4708], ["O", 0.63, 0.5989, 0.5296], ["Al", 0.0278, 0.8597, 0.6171], ["O", 0.927, 0.6106, 0.5734], ["O", 0.6391, 0.4922, 0.0858], ["Al", 0.9438, 0.7721, 0.3481], ["O", 0.7928, 0.7823, 0.3847], ["O", 0.8047, 0.1932, 0.809], ["O", 0.851, 0.3901, 0.6854], ["O", 0.5582, 0.397, 0.3868], ["O", 0.5638, 0.1428, 0.4554], ["O", 0.0724, 0.472, 0.7253], ["Sm", 0.8568, 0.1631, 0.0154], ["Sm", 0.7719, 0.7274, 0.5776], ["Sm", 0.5212, 0.6526, 0.1116], ["O", 0.6363, 0.834, 0.1607], ["O", 0.2248, 0.3809, 0.2052], ["O", 0.6182, 0.7752, 0.6893], ["O", 0.3793, 0.5502, 0.2034], ["Al", 0.2735, 0.3384, 0.5683], ["O", 0.8647, 0.6015, 0.8146], ["O", 0.1662, 0.6322, 0.1231], ["O", 0.2407, 0.2213, 0.6716], ["Sm", 0.291, 0.4727, 0.8214], ["Al", 0.9086, 0.4935, 0.2712], ["O", 0.0928, 0.7573, 0.7151], ["O", 0.2426, 0.3422, 0.9845], ["Sm", 0.6133, 0.346, 0.1975], ["O", 0.3751, 0.0807, 0.9646], ["Al", 0.5474, 0.5025, 0.8921], ["O", 0.3827, 0.999, 0.4618], ["O", 0.4163, 0.9729, 0.2269], ["Al", 0.7292, 0.318, 0.7455], ["O", 0.6095, 0.0914, 0.2435], ["O", 0.2678, 0.7798, 0.2994], ["Sm", 0.2186, 0.9132, 0.4388], ["O", 0.0925, 0.7907, 0.994], ["O", 0.5993, 0.6488, 0.9244], ["O", 0.138, 0.97, 0.6126], ["O", 0.9368, 0.334, 0.9492], ["O", 0.4142, 0.5043, 0.9842], ["O", 0.2465, 0.9108, 0.8441], ["Al", 0.7046, 0.1358, 0.529], ["O", 0.8069, 0.1515, 0.4133], ["O", 0.6639, 0.2709, 0.6069], ["O", 0.7561, 0.8291, 0.8858], ["O", 0.5881, 0.6535, 0.3011], ["O", 0.04, 0.1425, 0.1061], ["Al", 0.6141, 0.7811, 0.8478], ["Al", 0.2559, 0.6296, 0.257], ["Al", 0.2515, 0.7867, 0.7403], ["Sm", 0.0023, 0.2041, 0.4286], ["O", 0.7083, 0.042, 0.996], ["O", 0.282, 0.4842, 0.6164], ["Al", 0.0204, 0.7058, 0.1297], ["Sm", 0.81, 0.5107, 0.9829], ["O", 0.2597, 0.6646, 0.8526], ["Al", 0.6407, 0.5353, 0.3896], ["O", 0.4433, 0.2949, 0.1005], ["Al", 0.3945, 0.2075, 0.7125], ["O", 0.7661, 0.4779, 0.3225], ["O", 0.0083, 0.3776, 0.3196], ["O", 0.9362, 0.4745, 0.122], ["Al", 0.7605, 0.1232, 0.2643], ["Sm", 0.5361, 0.0043, 0.0733], ["O", 0.439, 0.0643, 0.7286], ["Al", 0.3681, 0.2377, 0.9724], ["O", 0.6669, 0.4067, 0.8569], ["O", 0.4227, 0.2939, 0.5831], ["Sm", 0.0702, 0.3361, 0.0937], ["O", 0.4684, 0.5286, 0.7598], ["O", 0.185, 0.3082, 0.4499], ["O", 0.0948, 0.1296, 0.8276], ["O", 0.4126, 0.2948, 0.8351], ["Sm", 0.1275, 0.0007, 0.9662], ["O", 0.352, 0.7838, 0.07], ["O", 0.0106, 0.1778, 0.6109], ["O", 0.5242, 0.8961, 0.9068], ["Al", 0.3962, 0.9588, 0.8398], ["Sm", 0.7815, 0.0008, 0.7963], ["Al", 0.0337, 0.0103, 0.2121], ["O", 0.8657, 0.0306, 0.1992], ["O", 0.1907, 0.5559, 0.3787], ["O", 0.583, 0.8974, 0.4092], ["Sm", 0.5149, 0.9421, 0.5965], ["O", 0.4053, 0.8312, 0.7199], ["O", 0.8895, 0.8692, 0.6815], ["O", 0.7733, 0.2488, 0.1709], ["Sm", 0.9939, 0.2908, 0.7734]]}, "structure_after_r2scan": {"lattice_angstrom": [[11.505, 0.129, -0.063], [0.129, 11.314, 0.087], [-0.063, 0.087, 11.585]], "sites_fractional": [["Sm", 0.4672, 0.6523, 0.6211], ["O", 0.9312, 0.9752, 0.9417], ["O", 0.1799, 0.9646, 0.1705], ["Al", 0.6493, 0.7917, 0.3107], ["Al", 0.9142, 0.5329, 0.6965], ["Sm", 0.8076, 0.8775, 0.0802], ["O", 0.0668, 0.0536, 0.3549], ["Al", 0.2313, 0.7184, 0.9997], ["Al", 0.5025, 0.0186, 0.3499], ["O", 0.9817, 0.6408, 0.2803], ["Al", 0.3052, 0.8762, 0.1867], ["O", 0.8998, 0.698, 0.046], ["Sm", 0.9551, 0.7699, 0.8587], ["Al", 0.5492, 0.2905, 0.5055], ["Al", 0.3439, 0.4204, 0.1018], ["Al", 0.1306, 0.1065, 0.6775], ["O", 0.9909, 0.8492, 0.2138], ["Sm", 0.1288, 0.6034, 0.5577], ["Al", 0.1746, 0.4038, 0.3371], ["O", 0.6993, 0.0059, 0.6137], ["O", 0.2758, 0.7239, 0.5881], ["O", 0.0315, 0.8105, 0.4683], ["O", 0.6393, 0.6107, 0.528], ["Al", 0.0313, 0.8635, 0.6134], ["O", 0.9196, 0.6263, 0.5766], ["O", 0.6415, 0.4883, 0.0935], ["Al", 0.9457, 0.7761, 0.3448], ["O", 0.7955, 0.7905, 0.3685], ["O", 0.8049, 0.2003, 0.8077], ["O", 0.8407, 0.4013, 0.6838], ["O", 0.5686, 0.4, 0.4005], ["O", 0.563, 0.1404, 0.4567], ["O", 0.0613, 0.4807, 0.723], ["Sm", 0.8516, 0.1674, 0.018], ["Sm", 0.7694, 0.757, 0.5702], ["Sm", 0.523, 0.6516, 0.1092], ["O", 0.6322, 0.8316, 0.1603], ["O", 0.2344, 0.3759, 0.2046], ["O", 0.6174, 0.7785, 0.6952], ["O", 0.3832, 0.5426, 0.1979], ["Al", 0.2744, 0.3245, 0.5652], ["O", 0.8635, 0.6063, 0.8161], ["O", 0.1704, 0.6308, 0.1244], ["O", 0.2468, 0.2074, 0.6673], ["Sm", 0.2803, 0.4722, 0.8176], ["Al", 0.9147, 0.4996, 0.2758], ["O", 0.0966, 0.7602, 0.7099], ["O", 0.2409, 0.3443, 0.9852], ["Sm", 0.6009, 0.343, 0.2054], ["O", 0.3616, 0.0776, 0.9622], ["Al", 0.5405, 0.4999, 0.8849], ["O", 0.3825, 0.0028, 0.4546], ["O", 0.4166, 0.9675, 0.2297], ["Al", 0.7261, 0.322, 0.7413], ["O", 0.609, 0.0847, 0.2479], ["O", 0.2758, 0.7716, 0.2983], ["Sm", 0.2125, 0.9253, 0.422], ["O", 0.0979, 0.7974, 0.0018], ["O", 0.6018, 0.6406, 0.9195], ["O", 0.1386, 0.9727, 0.6046], ["O", 0.9335, 0.3419, 0.9518], ["O", 0.4167, 0.4995, 0.9815], ["O", 0.2458, 0.9104, 0.8387], ["Al", 0.7037, 0.129, 0.5257], ["O", 0.8011, 0.1453, 0.4124], ["O", 0.6658, 0.2618, 0.6083], ["O", 0.7553, 0.8266, 0.889], ["O", 0.5973, 0.6467, 0.3001], ["O", 0.0376, 0.1414, 0.1075], ["Al", 0.6166, 0.7779, 0.8497], ["Al", 0.2626, 0.6226, 0.2553], ["Al", 0.2514, 0.7842, 0.7397], ["Sm", 0.9914, 0.2141, 0.4274], ["O", 0.7023, 0.0447, 0.9943], ["O", 0.2675, 0.4658, 0.6174], ["Al", 0.0281, 0.7107, 0.1329], ["Sm", 0.806, 0.5138, 0.9834], ["O", 0.254, 0.6675, 0.859], ["Al", 0.6541, 0.5356, 0.3983], ["O", 0.4399, 0.2856, 0.0946], ["Al", 0.3953, 0.2045, 0.7164], ["O", 0.7842, 0.4817, 0.3437], ["O", 0.0218, 0.3853, 0.3169], ["O", 0.9275, 0.4749, 0.13], ["Al", 0.7572, 0.1185, 0.2665], ["Sm", 0.5298, 0.0075, 0.0718], ["O", 0.4482, 0.0635, 0.7387], ["Al", 0.3614, 0.2352, 0.9698], ["O", 0.658, 0.4029, 0.8514], ["O", 0.4252, 0.2883, 0.5871], ["Sm", 0.0686, 0.3398, 0.1], ["O", 0.4595, 0.5271, 0.7572], ["O", 0.1939, 0.2969, 0.4442], ["O", 0.0948, 0.1272, 0.8216], ["O", 0.4042, 0.2914, 0.8355], ["Sm", 0.134, 0.0039, 0.9705], ["O", 0.3479, 0.7881, 0.0695], ["O", 0.0144, 0.1859, 0.6093], ["O", 0.5208, 0.8882, 0.9089], ["Al", 0.3945, 0.9515, 0.8378], ["Sm", 0.7762, 0.004, 0.7972], ["Al", 0.0307, 0.0137, 0.2124], ["O", 0.865, 0.0328, 0.1997], ["O", 0.204, 0.5481, 0.3753], ["O", 0.5819, 0.8879, 0.4087], ["Sm", 0.5095, 0.9459, 0.5954], ["O", 0.4023, 0.8321, 0.7203], ["O", 0.8986, 0.8813, 0.6831], ["O", 0.7656, 0.2473, 0.1783], ["Sm", 0.9906, 0.2966, 0.7747]]}, "run_times": ["r²SCAN and HSE06 on the channel's crystal in our DFT code (4 atoms): 11 s on 16 vCPUs (Intel Xeon).", "melt, quench and vibrations of the glass with PET-MAD, 6 runs (110 atoms): 822 to 924 s each on 4 vCPUs (Intel Xeon).", "r²SCAN relaxation of the glass in our DFT code, 6 runs (110 atoms): 108 to 467 s each on 16 vCPUs (AMD EPYC, Intel Xeon).", "levels of the glass in our DFT code, once with HSE06 and twice with dielectric-dependent PBE0, 6 runs (110 atoms): 284 to 416 s each on 16 vCPUs (Intel Xeon).", "melt and quench of the insulator on the channel with PET-MAD, 10 runs (297 atoms): 1,193 to 1,898 s each on 16 vCPUs (AMD EPYC).", "r²SCAN relaxation of the stack in our DFT code, 10 runs (387 atoms): 485 to 856 s each on 16 vCPUs (AMD EPYC, Intel Xeon)."]}